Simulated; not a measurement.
{"formula": "Ba2PrRuO6", "space_group": "C2/m", "property": "effective masses", "method": {"name": "r²SCAN without spin–orbit coupling or phonons, as the bare bands' conductivity masses, averaged over each edge's carriers at 300 K", "program": "Our DFT code and BoltzTraP2 26.3.1", "known_error": "We have no test on magnets or on bands as narrow as its holes', whose masses depend strongly on the functional, and whose real carriers often hop as small polarons."}, "notes": ["A carrier's mass is the harmonic mean over directions.", "The distance to the next band is the least at one k-point, among the states within 0.1 eV of the edge.", "Real 4f levels, which are left out, can lie within the gap, and then take the place of a band edge.", "The moments are held in their order, which a real crystal may have lost at 300 K. Another order, even of nearly the same energy, can halve or double a heavy mass.", "Values are capped at 50 mₑ. A heavier mass is only rough, and the interpolation's noise can make it far too light.", "The remaining notes are on the crystal's structure and ground state.", "Pr is calculated as trivalent, with its 4f electrons held in the core, so their moment and levels are left out. Its PAW file is pslibrary's, regenerated with an added f projector that was set by agreement with VASP.", "Pr's filled 4f level can really lie above the anions' bands, and narrow the gap greatly.", "r²SCAN can choose the wrong magnetic order, or give one to a crystal that really has none."], "caution": "Some of these results are doubtful; see the notes after them.", "structure": {"cell": {"a": 10.426, "b": 6.018, "c": 6.074, "beta": 125.27}, "sites": [["Ba", "4i", 0.2482, 0, 0.7453], ["Pr", "2a", 0, 0, 0], ["Ru", "2d", 0, 0.5, 0.5], ["O", "4i", 0.273, 0, 0.2243], ["O", "8j", 0.0258, 0.2707, 0.2998]], "relaxed_in": "r²SCAN", "starting_structure": "a calculated one from the Materials Project"}, "values": {"electron_mass_mₑ": 0.91, "electron_masses_by_direction_mₑ": {"along b": 0.59, "along c": 0.64, "normal to the bc plane": "over 50"}, "electron_density_of_states_mass_mₑ": 1.6, "effective_density_of_conduction_states_at_300_K_per_cm3": 5e+19, "distance_to_the_next_conduction_band_of_its_spin_eV": 0.44, "hole_mass_mₑ": 3.1, "hole_masses_by_direction_mₑ": {"along b": 2.0, "along c": 2.3, "normal to the bc plane": 33}, "hole_density_of_states_mass_mₑ": 3.8, "effective_density_of_valence_states_at_300_K_per_cm3": 1.9e+20, "distance_to_the_next_valence_band_of_its_spin_eV": 0.15}, "ground_state": {"method": "r²SCAN", "program": "our DFT code", "energy_above_hull_meV_per_atom": 0, "magnetic_order_without_4f_moments": "antiferromagnetic"}, "notes_on_the_results": {"notes": ["Electrons: 0.59 mₑ along b, 0.64 along c and 51 normal to the bc plane, with a harmonic mean of 0.91. Their density-of-states mass, with all bands and valleys, is 1.59 mₑ. At the edge's own wavevector, the next band of its spin lies 0.65 eV higher. Among the states within 0.1 eV of the edge, that vertical distance falls to about 0.44 eV.", "The gap of these bands, 1.08 eV, is well under HSE06's, 2.35, so their edges may be other states than the real ones, or have other shapes.", "The magnetic cell is twice as large as the crystal's primitive cell. That folds the bands, so the next band can be the same one, brought from another wavevector.", "The remaining notes are on the crystal's structure and ground state.", "The crystal's relaxation began in space group P2_1/c with 20 atoms in the primitive cell, and ended within 0.03 Å of the higher symmetry of space group C2/m.", "Without a U, the gap in r²SCAN of a compound with moments on an open d shell can be several times too narrow.", "The ground state leaves out spin–orbit coupling, which is strong on Ru, and can change or remove the moments, and with them the order and any gap."]}, "run_times": {"this_property": ["Our DFT code, r²SCAN single point with band energies, 5 runs (20 atoms, 108 k-points, spin-polarised): from 32 s (bands at 101 k-points) to 57 s (bands at 304 k-points) on 16 vCPUs (AMD EPYC), summing to 3.9 min.", "BoltzTraP2, band interpolation and Boltzmann transport (20 atoms, 8 bands, 626 irreducible k-points): 11 s on 4 vCPUs (AMD EPYC).", "Together these used 63 vCPU-minutes."]}}